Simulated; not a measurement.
{"formula": "Tl2C2O4", "space_group": "P2_1/c", "property": "relaxed structure and formation energy", "method": {"name": "r²SCAN", "program": "our DFT code", "known_error": "On layered and molecular crystals in our tests, it missed measured formation enthalpies by 0.09 eV per atom on average, and without dispersion forces made volumes 4% too large. Its competing phases and elements may have used any of our builds. Put on one zero, their energies agreed within 0.13 meV per atom in nine of ten, but about one magnetic run in fifty ended in another state."}, "notes": ["A learned potential took the relaxation's first steps, and DFT finished it. No distortion of lower symmetry was looked for, except any that an order of spins or orbitals brings, so the crystal may be unstable against one.", "The values with spin–orbit coupling rest on a further run, with no atom moved. All the others leave it out. In our tests on six compounds, our DFT code and VASP differed by 0.01 eV per atom on average in the coupling's effect on the formation energy.", "The hull is built from a list of measured and predicted phases of these elements, in the same method. Most of those were relaxed by a learned potential and then loosely by DFT, which in a few left the potential's cell as it was.", "Without spin–orbit coupling, which lowers free atoms of Tl, Pb, Bi and Po, the cohesive energy is too high.", "A label such as O1 counts that element's sites, in the structure's order.", "The formation energy is relative to hcp Tl, graphite and O₂ molecules.", "Our list of phases has no other structure of this formula, so none was compared.", "The gap in r²SCAN is typically 20 to 30% too narrow, by our tests."], "structure": {"cell": {"a": 6.712, "b": 5.791, "c": 6.705, "beta": 98.4}, "sites": [["Tl", "4e", 0.1882, 0.0584, 0.3194], ["C", "4e", 0.4305, 0.597, 0.4472], ["O", "4e", 0.2447, 0.5805, 0.4516], ["O", "4e", 0.4857, 0.2411, 0.6348]], "relaxed_in": "r²SCAN", "before_relaxation": {"source": "a measured one from the Crystallography Open Database", "space_group": "P2_1/c", "cell": {"a": 6.614, "b": 5.84, "c": 6.662, "beta": 99.22}, "sites": [["Tl", "4e", 0.1884, 0.0566, 0.3244], ["C", "4e", 0.433, 0.592, 0.446], ["O", "4e", 0.242, 0.569, 0.436], ["O", "4e", 0.4872, 0.2424, 0.64]]}}, "values": {"formation_energy_eV_per_atom": -1.133, "energy_above_hull_meV_per_atom": 43, "cohesive_energy_eV_per_atom": 4.98, "band_gap_eV": 3.16, "gap_is_direct": false, "least_direct_gap_eV": 3.24, "density_g_per_cm3": 6.4, "volume_Å3_per_atom": 16.11, "magnetic_order": "none", "formation_energy_with_spin_orbit_eV_per_atom": -1.089, "band_gap_with_spin_orbit_eV": 3.11, "least_direct_gap_with_spin_orbit_eV": 3.2, "dimensions_of_bonding": 2, "is_polar": false, "nearest_neighbours_Å": {"C–O": 1.26, "Tl–O": 2.67}, "neighbours": {"Tl": "7 O at 2.67 to 3.20 Å", "C": "2 O at 1.26 Å (125° apart) and 1 C at 1.56 Å", "O1": "1 C at 1.26 Å and 4 Tl at 2.67 to 3.20 Å", "O2": "1 C at 1.26 Å and 3 Tl (1 at 2.75, 1 at 2.77 and 1 at 2.89 Å)"}, "shortest_distances_of_other_pairs_Å": {"Tl–C": 3.18, "Tl–Tl": 3.81}, "lowest_mixture_of_other_formulas": [{"formula": "Tl2CO3", "space_group": "C2/m", "share_of_atoms": 0.75, "formation_energy_eV_per_atom": -1.226, "structure_is_from": "the Materials Project"}, {"formula": "CO2", "space_group": "Pa-3", "share_of_atoms": 0.188, "formation_energy_eV_per_atom": -1.365, "structure_is_from": "the Materials Project"}, {"formula": "C", "share_of_atoms": 0.062}], "energy_above_that_mixture_meV_per_atom": 43}, "measured": ["Measured at an unlisted temperature: a = 6.614 Å, b = 5.840 Å, c = 6.662 Å and β = 99.22° (Nagy et al., Inorganic Chemistry, 2005; COD 4308986). The relaxed volume is 1.5% larger. In the measured cell, the relaxed fractional coordinates put every atom within 0.13 Å of its measured place. One C atom's nearest C in the measured crystal lies at 1.50 Å, and in the relaxed one those two lie 1.56 Å apart. Either the calculation or the measurement may be at fault, since published coordinates are often much less sure than the cell.", "Measured: volume 15.88 Å³/atom (296 K, diffraction)."], "notes_on_the_results": {"notes": ["Through its 7 O, Tl shares edges with 6 Tl, and corners with 6 Tl. That count leaves out C.", "The strongest bonds, judged by their lengths, form layers, and the shortest contact between those is Tl–O at 3.20 Å.", "The relaxed crystal is itself among the listed phases, one from the Materials Project, and the Materials Project or the COD lists a sample in its space group.", "No moments survive from a start with parallel spins.", "The band gap is indirect, from the zone-boundary point k = (0.5, 0, 0) to Γ. The least direct gap lies at the zone-boundary point k = (0.5, 0, 0). Here k is in the reciprocal axes of the conventional cell."]}, "run_times": {"relaxation_and_ground_state": ["Our DFT code, r²SCAN single point, 2 runs (16 atoms): 8 s (24 k-points) and 17 s (36 k-points, spin-polarised) on 4 vCPUs (AMD EPYC).", "Our DFT code, r²SCAN relaxation, 2 runs (16 atoms): 9 s (168 k-points, 2 steps) and 11 s (36 k-points, 9 steps) on 16 vCPUs (AMD EPYC).", "Our DFT code, r²SCAN single point with band energies (16 atoms, 36 k-points, bands at 65 k-points): 8 s on 16 vCPUs (AMD EPYC).", "Our DFT code, r²SCAN single point with band energies (16 atoms, 36 k-points, bands at 11 k-points): 10 s on 4 vCPUs (AMD EPYC).", "Our DFT code, r²SCAN+SOC single point with band energies (16 atoms, 24 k-points, bands at 15 k-points): 11 s on 16 vCPUs (AMD EPYC).", "Together these used 13 vCPU-minutes."]}}